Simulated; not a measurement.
{"formula": "Pd2ZrGa", "space_group": "Fm-3m", "property": "phonon-limited electrical resistivity", "method": {"name": "An attempt at harmonic phonons and their coupling to the electrons by linear response in r²SCAN, without spin–orbit coupling", "program": "dft", "known_error": "In our tests, several metals that have been made had an imaginary phonon in PBEsol, and of the 48 that didn't, three had one in r²SCAN."}, "values": {"resistivity_300K_microohm_cm": null}, "structure": {"cell": {"a": 6.411}, "sites": [["Pd", "8c", 0.25, 0.25, 0.25], ["Zr", "4a", 0, 0, 0], ["Ga", "4b", 0.5, 0.5, 0.5]], "relaxed_in": "r²SCAN", "starting_structure": "a calculated one from the Materials Cloud three-dimensional crystals database, as copied in the data set Massive Atomic Diversity"}, "ground_state": {"method": "r²SCAN", "program": "dft", "energy_above_hull_meV_per_atom": 52, "magnetic_order": "none"}, "notes_on_the_results": {"notes": ["No value is given. In r²SCAN it has an imaginary harmonic phonon, of 5.7i meV at q = (0.67, 0.67, 0) in the reciprocal axes of the cell that is given. The crystal may distort, or be held by its atoms' own motion, or the functional may be wrong. In that phonon, Pd has 69% of the atoms' mean square displacement, Zr 21% and Ga 11%. Of the mean square motion between Pd and its nearest neighbours (Zr and Ga), 4% is along the bonds and the rest across them.", "The remaining notes are on the crystal's structure and ground state.", "Another structure of this formula, one from Alexandria in space group P6_3/mmc, lies 37 meV per atom below the crystal."]}, "run_times": {"this_property": ["r²SCAN single point (4 atoms, 5×5×5 k-mesh): 4 s on 4 vCPUs (AMD EPYC).", "r²SCAN relaxation, 2 runs (4 atoms, 2 steps): 6 s (8×8×8 k-mesh) and 11 s (15×15×15 k-mesh) on 4 vCPUs (AMD EPYC).", "r²SCAN DFPT electron–phonon coupling with its ground state, Boltzmann resistivity and Eliashberg equations, stopped early after an imaginary phonon (4 atoms, 9×9×9 k-mesh, 3×3×3 q-mesh): 50 s on 16 vCPUs (AMD EPYC).", "Together these used 15 vCPU-minutes."]}}